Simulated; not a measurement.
{"formula": "Sc2CoPtC", "space_group": "P4/mmm", "property": "magnetic moments under pressure", "method": {"name": "r²SCAN, from cells of slightly less and more volume with the shape and atoms relaxed, at 0 K", "program": "dft", "known_error": "In our tests of r²SCAN on three strongly magnetic metals, the net moment's fall with pressure was within 12% of the measured one in two of them, but three times too small in YFe₂, and in 29 crystals whose d ln m/d ln V was 1 or more, another meta-GGA found no magnetic order in half, and typically differed by a factor of two in the rest."}, "notes": ["The values leave out spin–orbit coupling.", "The remaining notes are on the crystal's structure and ground state.", "r²SCAN puts the magnetic metals Cr, Fe and Co too low in energy beside many of their compounds, so one that has been made can seem unstable, most of all where that element is among its competing phases.", "r²SCAN can give a metal moments that are too large, or that the real one lacks, and can choose the wrong order."], "caution": "The crystal's structure or ground state is in some doubt; see the notes after the results.", "values": {"log_moment_slope_with_log_volume": 1.34, "hydrostatic_bulk_modulus_GPa": 147}, "structure": {"cell": {"a": 4.526, "c": 3.621}, "sites": [["Sc", "2e", 0, 0.5, 0.5], ["Co", "1a", 0, 0, 0], ["Pt", "1c", 0.5, 0.5, 0], ["C", "1b", 0, 0, 0.5]], "relaxed_in": "r²SCAN", "starting_structure": "a calculated one from the Alexandria database"}, "ground_state": {"method": "r²SCAN", "program": "dft", "energy_above_hull_meV_per_atom": 51, "magnetic_order": "ferromagnetic", "kind_of_order_is_decided_in_this_method": false}, "notes_on_the_results": {"notes": ["With 2% less and more volume (steps of 0.02 in ln V), and the shape and atoms relaxed, in the same magnetic order, the pressure changes by +3.07 and −2.81 GPa, which is a bulk modulus of 147 GPa. Each 1% of volume changes a by 0.38% and c by 0.24%.", "The integral of the spin density's size, which is 0.43 μB per atom, changes by −2.62% when squeezed and by +2.74% when stretched, so d ln m/d ln V is 1.34. The net moment changes by −0.016 and +0.019 μB per formula unit.", "The remaining notes are on the crystal's structure and ground state.", "The magnetic order is undecided, since the lowest states are too close to rank with confidence."]}, "run_times": {"this_property": ["r²SCAN relaxation in a fixed cell, 5 runs (5 atoms, 1,152 k-points, spin-polarised, 1 step): 7 to 10 s each on 16 vCPUs (AMD EPYC), summing to 43 s."]}}